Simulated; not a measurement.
{"material": "amorphous Zr₀.₈Ga₀.₂O₁.₉ on monolayer MoS₂", "family": "amorphous insulators on monolayer channels", "design": {"channel": "MoS2", "host": "Zr", "guest": "Ga", "share": 0.2, "nitrogen": 0}, "what": "one periodic stack of amorphous Zr₀.₈Ga₀.₂O₁.₉ and monolayer MoS₂, with two interfaces", "formula": "Ga8Mo12Zr32H8O80S24", "method": "A stack is periodic, with one perfect trigonal prismatic sheet of 12 formula units between the two faces of a film of the insulator. The film was melted and quenched alone by the learned potential PET-MAD, with every mass set to 25 u, and four hydrogens on each face, which extra anions balance (two H₂O in an oxide). Restraints kept it within 21 Å, the anions apart, and each hydrogen on an anion near its face. That potential, with D3's dispersion, laid the sheet on the film and set the stack's height. Then r²SCAN+rVV10 relaxed its atoms for up to about eight steps at Γ, and r²SCAN at one other k-point lined up the sheet and the film's middle by the potentials at their atoms. The insulator's edges are medians over 6 cells of the glass alone, which PET-MAD quenched and r²SCAN relaxed. They are from PBE0 with 1/ε∞ of exact exchange, in one snapshot of PET-MAD's zero-point and 300 K vibrations. The sheet is cut from the 2H crystal, as r²SCAN+rVV10 relaxes that. Its edges are the free sheet's in HSE06, each moved as spin–orbit coupling moves r²SCAN's. The code is our DFT code, but for the crystal, the spin–orbit shifts and the glass's ε∞, which are VASP's.", "check_against_measurements": {"summary": "This method failed its check, against 20 barriers for holes by photoemission on MoS₂ and WS₂ of one or more layers. A change of insulator was 1.31 eV off (root mean square), where 0.5 was allowed and predicting no change gives 1.28. The values were 1.0 eV off, and the worst, one each of TiO₂ and ZnO, 2.5 eV. Three changes of channel on silica were 0.95 eV off, against 0.57. Six conduction edges by internal photoemission were from 0.4 eV too low to 1.4 eV too high. These figures are from before hydrogen was tethered to the anions in the melt. The channel's gap, which the barrier for electrons subtracts, is unchecked, as are the density, the permittivity and the bonds.", "properties": {}}, "caveats": ["The barriers rest on the dipoles of the film's faces, which the potential and the assumed amount of hydrogen set, and the standard errors leave that out. The potential feels no long-range field, and nothing keeps a film unpolarised. So a stack's barriers are for the film's middle, between faces whose own can differ by 2 eV. An insulator that is grown on a sheet may meet it quite differently, and its screening of the sheet's gap isn't included.", "A stack has a gap if r²SCAN gives it over 0.3 eV at its one k-point. The others are averaged in, and the mean is unsound if they are the majority.", "By our own rule, a cell is partly crystallised if its cations' strongest Bragg peak is over half a perfect crystal's. Glassy ones have 0.15 to 0.4 of it, and some lie between.", "The hybrid's gaps of these glasses can miss those of real films by about 2 eV either way. Silica's is 9.9 eV against a measured 8.9 (Afanas'ev and Stesmans, 2000).", "The quick quench leaves defects in some films, such as molecules of water, or silicon with under four anions."], "against_photoemission": "This very pair wasn't compared. In the check's ZrO₂ on monolayer MoS₂, the barrier for holes is 1.51 eV below one group's measured value. In the check's ZrO₂ on multilayer MoS₂, the barrier for holes is 0.23 eV above one group's measured value. Those two groups' measurements conflict by about 1.7 eV, once the calculated change with thickness is allowed for. This design may miss by another amount.", "this_stack": {"electron_barrier_ev": 1.403, "hole_barrier_ev": 2.042, "r2scan_gap_at_one_k_point_ev": 2.101}, "mean_of_all_stacks": {"electron_barrier_ev": 1.73, "hole_barrier_ev": 1.715, "percent_with_a_gap": 100.0}, "partly_crystallised": false, "strongest_bragg_peak_of_the_cations": 0.366, "closest_pair_across_without_hydrogen": {"atoms": "S–O", "angstrom": 2.95}, "hydrogens_on_no_anion": 0, "oxygens_with_two_or_more_hydrogens": 0, "quench_ps": 14.4, "structure_from_learned_potential": {"lattice_angstrom": [[11.0, 0.0, 0.0], [-5.5, 9.526, 0.0], [0.0, 0.0, 24.456]], "sites_fractional": [["Mo", 0.1758, 0.6683, 0.0577], ["S", 0.8437, 0.3371, 0.9938], ["S", 0.8424, 0.333, 0.1213], ["Mo", 0.3416, 0.0008, 0.0574], ["S", 0.0088, 0.6676, 0.9948], ["S", 0.0107, 0.6698, 0.1218], ["Mo", 0.1745, 0.167, 0.0578], ["S", 0.8421, 0.8323, 0.9937], ["S", 0.8432, 0.8367, 0.1209], ["Mo", 0.3415, 0.5009, 0.0578], ["S", 0.011, 0.1695, 0.9933], ["S", 0.0079, 0.1672, 0.1207], ["Mo", 0.5081, 0.8343, 0.0566], ["S", 0.1756, 0.5013, 0.9941], ["S", 0.1749, 0.5011, 0.1213], ["Mo", 0.5079, 0.3336, 0.0588], ["S", 0.1752, 0.001, 0.9941], ["S", 0.1758, 0.0013, 0.1213], ["Mo", 0.6759, 0.6683, 0.0583], ["S", 0.3416, 0.3335, 0.995], ["S", 0.3404, 0.3341, 0.1217], ["Mo", 0.8448, 0.0018, 0.056], ["S", 0.5091, 0.6667, 0.9939], ["S", 0.5084, 0.6692, 0.1211], ["Mo", 0.6762, 0.1696, 0.0566], ["S", 0.3412, 0.8346, 0.9936], ["S", 0.343, 0.8354, 0.1209], ["Mo", 0.8439, 0.5016, 0.059], ["S", 0.508, 0.1693, 0.994], ["S", 0.5091, 0.1664, 0.1212], ["Mo", 0.0093, 0.8347, 0.0578], ["S", 0.6765, 0.5004, 0.9968], ["S", 0.6756, 0.5017, 0.1226], ["Mo", 0.009, 0.3342, 0.0574], ["S", 0.6758, 0.0018, 0.9929], ["S", 0.6789, 0.0032, 0.1178], ["O", 0.0789, 0.927, 0.4966], ["O", 0.8015, 0.5508, 0.8832], ["O", 0.3372, 0.2209, 0.3305], ["O", 0.1694, 0.3658, 0.744], ["O", 0.4924, 0.3097, 0.508], ["O", 0.1846, 0.5022, 0.644], ["O", 0.7833, 0.8602, 0.7428], ["O", 0.8706, 0.6752, 0.7628], ["O", 0.0299, 0.5048, 0.7644], ["Zr", 0.6718, 0.6388, 0.7419], ["Ga", 0.4115, 0.49, 0.4785], ["O", 0.9739, 0.4451, 0.2873], ["Zr", 0.7822, 0.6782, 0.5032], ["O", 0.6935, 0.2048, 0.318], ["Zr", 0.2853, 0.118, 0.5004], ["O", 0.4169, 0.9028, 0.6622], ["O", 0.8088, 0.7383, 0.6536], ["O", 0.2856, 0.5561, 0.4735], ["Zr", 0.4362, 0.9243, 0.7489], ["Ga", 0.8227, 0.5795, 0.6338], ["O", 0.716, 0.3983, 0.5987], ["Zr", 0.4917, 0.3747, 0.5927], ["O", 0.2782, 0.6808, 0.2567], ["O", 0.2103, 0.378, 0.3241], ["O", 0.3701, 0.3874, 0.4132], ["Zr", 0.2194, 0.0947, 0.6527], ["O", 0.1705, 0.893, 0.6283], ["O", 0.847, 0.8239, 0.4222], ["Zr", 0.4612, 0.8588, 0.2962], ["Zr", 0.2137, 0.6456, 0.8088], ["O", 0.2132, 0.8457, 0.3968], ["O", 0.6384, 0.4264, 0.2793], ["Zr", 0.1663, 0.5271, 0.3174], ["O", 0.3576, 0.3537, 0.6541], ["O", 0.4495, 0.4607, 0.7544], ["Ga", 0.9014, 0.1035, 0.6], ["Ga", 0.6838, 0.2039, 0.7787], ["O", 0.9839, 0.5834, 0.6598], ["Zr", 0.0589, 0.8373, 0.7832], ["O", 0.6308, 0.4775, 0.6725], ["O", 0.9194, 0.2687, 0.6248], ["O", 0.6381, 0.4092, 0.3831], ["O", 0.2866, 0.1791, 0.7301], ["Zr", 0.1919, 0.7104, 0.669], ["O", 0.4968, 0.1348, 0.7586], ["O", 0.6025, 0.6732, 0.8115], ["Ga", 0.4493, 0.0242, 0.6055], ["O", 0.6423, 0.9322, 0.3447], ["O", 0.6431, 0.0157, 0.7746], ["O", 0.7616, 0.9522, 0.6364], ["O", 0.917, 0.6689, 0.5615], ["O", 0.5598, 0.9058, 0.2285], ["Zr", 0.8118, 0.4373, 0.3245], ["O", 0.7716, 0.376, 0.4953], ["Zr", 0.1189, 0.16, 0.7761], ["O", 0.1494, 0.1797, 0.4652], ["Zr", 0.2149, 0.5384, 0.554], ["Zr", 0.5992, 0.2771, 0.4459], ["Zr", 0.9679, 0.4899, 0.4594], ["Zr", 0.5018, 0.3107, 0.7223], ["O", 0.4973, 0.8193, 0.4478], ["O", 0.5322, 0.6642, 0.6761], ["Zr", 0.6318, 0.7752, 0.3991], ["O", 0.2818, 0.1859, 0.5739], ["O", 0.0606, 0.6886, 0.8357], ["O", 0.7973, 0.3019, 0.8337], ["O", 0.363, 0.4637, 0.5528], ["Zr", 0.7673, 0.1274, 0.3831], ["O", 0.7526, 0.9753, 0.4408], ["O", 0.5945, 0.6212, 0.4591], ["Ga", 0.3058, 0.0396, 0.361], ["O", 0.2889, 0.5537, 0.8549], ["O", 0.6314, 0.1123, 0.4449], ["O", 0.3157, 0.676, 0.7307], ["Zr", 0.8011, 0.2994, 0.5683], ["Zr", 0.6395, 0.7523, 0.6085], ["O", 0.0599, 0.976, 0.7179], ["Zr", 0.1259, 0.806, 0.5514], ["O", 0.916, 0.6499, 0.3332], ["O", 0.9417, 0.1447, 0.7267], ["Ga", 0.8966, 0.9249, 0.6794], ["O", 0.2093, 0.8365, 0.7365], ["O", 0.1052, 0.5497, 0.3937], ["O", 0.2715, 0.2805, 0.8361], ["O", 0.53, 0.8079, 0.5587], ["O", 0.0122, 0.4152, 0.5307], ["Zr", 0.3321, 0.5002, 0.6966], ["O", 0.5712, 0.6334, 0.3399], ["O", 0.1453, 0.6758, 0.4922], ["Zr", 0.4919, 0.4262, 0.3422], ["Zr", 0.9806, 0.3504, 0.7057], ["O", 0.4512, 0.179, 0.6419], ["O", 0.9662, 0.1597, 0.3929], ["Ga", 0.8041, 0.0141, 0.7763], ["O", 0.6222, 0.1043, 0.566], ["O", 0.8593, 0.1134, 0.5268], ["O", 0.1143, 0.0075, 0.3692], ["O", 0.6558, 0.4302, 0.7782], ["O", 0.3412, 0.9802, 0.5384], ["O", 0.9065, 0.6336, 0.4485], ["O", 0.6389, 0.5846, 0.5663], ["O", 0.3913, 0.1281, 0.4275], ["O", 0.8415, 0.3478, 0.3966], ["O", 0.7847, 0.2955, 0.7176], ["O", 0.3575, 0.6974, 0.3536], ["O", 0.0315, 0.0624, 0.6235], ["Zr", 0.6295, 0.9654, 0.5074], ["O", 0.4068, 0.997, 0.3132], ["Zr", 0.4349, 0.5028, 0.8392], ["O", 0.3654, 0.8428, 0.8202], ["Zr", 0.9442, 0.0177, 0.4721], ["O", 0.803, 0.8572, 0.5296], ["Zr", 0.8568, 0.5016, 0.8113], ["Zr", 0.2909, 0.7229, 0.4287], ["O", 0.2357, 0.7143, 0.5867], ["O", 0.0939, 0.0006, 0.8251], ["O", 0.5264, 0.4658, 0.9003], ["O", 0.9259, 0.1134, 0.8332], ["Zr", 0.0045, 0.7903, 0.3896], ["Zr", 0.1781, 0.2243, 0.3795], ["H", 0.6268, 0.9385, 0.1991], ["H", 0.2569, 0.6793, 0.2184], ["H", 0.5996, 0.1507, 0.3027], ["H", 0.6404, 0.4446, 0.2407], ["H", 0.6271, 0.4979, 0.8949], ["H", 0.8699, 0.6334, 0.902], ["H", 0.2752, 0.2157, 0.8616], ["H", 0.9037, 0.1869, 0.842]]}, "structure_after_r2scan": {"lattice_angstrom": [[11.0, 0.0, 0.0], [-5.5, 9.526, 0.0], [0.0, 0.0, 24.456]], "sites_fractional": [["Mo", 0.1924, 0.6438, 0.0599], ["S", 0.8598, 0.3124, 0.9961], ["S", 0.8589, 0.3097, 0.1244], ["Mo", 0.3597, 0.9773, 0.0602], ["S", 0.0248, 0.6424, 0.9963], ["S", 0.0267, 0.6441, 0.1245], ["Mo", 0.1926, 0.1439, 0.0608], ["S", 0.8593, 0.8088, 0.9957], ["S", 0.8599, 0.8112, 0.1235], ["Mo", 0.3592, 0.4773, 0.0603], ["S", 0.0281, 0.1453, 0.9958], ["S", 0.0249, 0.1431, 0.1238], ["Mo", 0.5258, 0.8104, 0.0595], ["S", 0.1922, 0.4768, 0.9963], ["S", 0.1921, 0.4772, 0.1241], ["Mo", 0.5252, 0.3102, 0.0611], ["S", 0.1927, 0.9773, 0.9966], ["S", 0.1926, 0.9763, 0.1242], ["Mo", 0.6923, 0.6436, 0.0604], ["S", 0.3587, 0.3096, 0.9971], ["S", 0.3587, 0.311, 0.1248], ["Mo", 0.8611, 0.9773, 0.0588], ["S", 0.5258, 0.6438, 0.9964], ["S", 0.5259, 0.6451, 0.1241], ["Mo", 0.6931, 0.1452, 0.0596], ["S", 0.3588, 0.8105, 0.9957], ["S", 0.3594, 0.8101, 0.1235], ["Mo", 0.8593, 0.477, 0.0611], ["S", 0.5255, 0.145, 0.9963], ["S", 0.5265, 0.1432, 0.1243], ["Mo", 0.026, 0.8096, 0.0601], ["S", 0.6918, 0.4754, 0.9979], ["S", 0.6923, 0.4775, 0.1251], ["Mo", 0.0255, 0.3104, 0.0602], ["S", 0.693, 0.9779, 0.9954], ["S", 0.6958, 0.9779, 0.1213], ["O", 0.079, 0.9307, 0.4966], ["O", 0.802, 0.5673, 0.8836], ["O", 0.3281, 0.2242, 0.3301], ["O", 0.1632, 0.3742, 0.7426], ["O", 0.4866, 0.3152, 0.507], ["O", 0.1805, 0.5075, 0.642], ["O", 0.7789, 0.8646, 0.7425], ["O", 0.8656, 0.6779, 0.7615], ["O", 0.0193, 0.5049, 0.7676], ["Zr", 0.6672, 0.6433, 0.7404], ["Ga", 0.4082, 0.4956, 0.4779], ["O", 0.9724, 0.4609, 0.2891], ["Zr", 0.7749, 0.6677, 0.5034], ["O", 0.6945, 0.216, 0.3137], ["Zr", 0.2812, 0.124, 0.4983], ["O", 0.4112, 0.909, 0.6611], ["O", 0.8041, 0.7415, 0.6529], ["O", 0.2884, 0.5693, 0.4739], ["Zr", 0.4294, 0.9307, 0.7478], ["Ga", 0.8183, 0.5813, 0.635], ["O", 0.7094, 0.4013, 0.5994], ["Zr", 0.4848, 0.3772, 0.592], ["O", 0.2852, 0.6844, 0.2543], ["O", 0.2404, 0.4038, 0.3236], ["O", 0.3609, 0.3877, 0.4145], ["Zr", 0.2118, 0.0994, 0.6512], ["O", 0.1644, 0.8973, 0.6269], ["O", 0.8432, 0.8308, 0.4255], ["Zr", 0.4576, 0.8675, 0.296], ["Zr", 0.2081, 0.6484, 0.8085], ["O", 0.2047, 0.8514, 0.3984], ["O", 0.6271, 0.4391, 0.2772], ["Zr", 0.1671, 0.5329, 0.3163], ["O", 0.352, 0.3582, 0.6533], ["O", 0.4445, 0.4685, 0.7531], ["Ga", 0.8902, 0.1126, 0.6049], ["Ga", 0.6752, 0.2073, 0.7806], ["O", 0.9798, 0.5854, 0.662], ["Zr", 0.0532, 0.8421, 0.7824], ["O", 0.6268, 0.482, 0.6731], ["O", 0.9082, 0.2797, 0.6249], ["O", 0.6226, 0.4171, 0.3797], ["O", 0.2801, 0.185, 0.7283], ["Zr", 0.1891, 0.7172, 0.6672], ["O", 0.4896, 0.1403, 0.7585], ["O", 0.6036, 0.6767, 0.8116], ["Ga", 0.4441, 0.0309, 0.6043], ["O", 0.6386, 0.9401, 0.3447], ["O", 0.636, 0.0201, 0.7739], ["O", 0.7541, 0.955, 0.6384], ["O", 0.914, 0.6667, 0.562], ["O", 0.5639, 0.9575, 0.2305], ["Zr", 0.8021, 0.4495, 0.322], ["O", 0.7651, 0.4004, 0.4949], ["Zr", 0.1137, 0.1666, 0.7747], ["O", 0.131, 0.1734, 0.4629], ["Zr", 0.2073, 0.5396, 0.5531], ["Zr", 0.5963, 0.2907, 0.4428], ["Zr", 0.9629, 0.4961, 0.4572], ["Zr", 0.4949, 0.3158, 0.7224], ["O", 0.4971, 0.8324, 0.4449], ["O", 0.5268, 0.6692, 0.6735], ["Zr", 0.6342, 0.787, 0.4002], ["O", 0.2746, 0.1883, 0.5721], ["O", 0.0574, 0.6963, 0.8351], ["O", 0.7827, 0.3081, 0.8364], ["O", 0.357, 0.4677, 0.5522], ["Zr", 0.766, 0.1402, 0.3788], ["O", 0.7619, 0.9947, 0.4406], ["O", 0.5913, 0.6289, 0.4598], ["Ga", 0.2995, 0.0477, 0.3602], ["O", 0.2912, 0.5612, 0.8529], ["O", 0.6337, 0.1287, 0.4438], ["O", 0.3075, 0.6804, 0.7295], ["Zr", 0.7945, 0.3081, 0.5654], ["Zr", 0.6365, 0.7576, 0.6061], ["O", 0.054, 0.9816, 0.7168], ["Zr", 0.1217, 0.8092, 0.5503], ["O", 0.906, 0.66, 0.333], ["O", 0.9349, 0.152, 0.7257], ["Ga", 0.891, 0.9268, 0.6787], ["O", 0.2033, 0.8434, 0.7349], ["O", 0.1041, 0.549, 0.394], ["O", 0.2686, 0.2872, 0.8341], ["O", 0.5365, 0.823, 0.5563], ["O", 0.0039, 0.4147, 0.5271], ["Zr", 0.3274, 0.506, 0.6952], ["O", 0.5628, 0.6454, 0.3417], ["O", 0.1387, 0.677, 0.4915], ["Zr", 0.4726, 0.4347, 0.3389], ["Zr", 0.9742, 0.3591, 0.7064], ["O", 0.4446, 0.1838, 0.6411], ["O", 0.9671, 0.1933, 0.3754], ["Ga", 0.7977, 0.0193, 0.7746], ["O", 0.6159, 0.1154, 0.5641], ["O", 0.8467, 0.1087, 0.5307], ["O", 0.1062, 0.0139, 0.3675], ["O", 0.6461, 0.4357, 0.7793], ["O", 0.3384, 0.9859, 0.5366], ["O", 0.9076, 0.6446, 0.4476], ["O", 0.6317, 0.584, 0.5665], ["O", 0.3892, 0.1344, 0.4262], ["O", 0.8249, 0.3597, 0.3952], ["O", 0.7779, 0.3, 0.7201], ["O", 0.3471, 0.7073, 0.3524], ["O", 0.0248, 0.0711, 0.6227], ["Zr", 0.6238, 0.9809, 0.5043], ["O", 0.3902, 0.9935, 0.3126], ["Zr", 0.4364, 0.5075, 0.8394], ["O", 0.3583, 0.8469, 0.8183], ["Zr", 0.9329, 0.0085, 0.4814], ["O", 0.8066, 0.8493, 0.5346], ["Zr", 0.8488, 0.5074, 0.8125], ["Zr", 0.2862, 0.7297, 0.4284], ["O", 0.2323, 0.7189, 0.5853], ["O", 0.0922, 0.009, 0.823], ["O", 0.5247, 0.4685, 0.9012], ["O", 0.9196, 0.1162, 0.8318], ["Zr", 0.9996, 0.8008, 0.389], ["Zr", 0.166, 0.2278, 0.3781], ["H", 0.6259, 0.9593, 0.2022], ["H", 0.262, 0.6851, 0.2161], ["H", 0.6174, 0.1599, 0.2886], ["H", 0.6187, 0.4369, 0.2379], ["H", 0.627, 0.5056, 0.8978], ["H", 0.8742, 0.6502, 0.9012], ["H", 0.2705, 0.2229, 0.8604], ["H", 0.8976, 0.1871, 0.8443]]}, "definitions": "The barrier for holes is the channel's valence edge less the insulator's, and that for electrons is the insulator's conduction edge less the channel's. By our own rule, the glass's valence edge passes over one filled level for every 20 anions, which in oxides usually puts it 0.2 to 0.7 eV under the highest, and with nitrogen can put it further. Its conduction edge passes over up to as many empty levels that are spread over fewer than ten atoms.", "run_times": ["r²SCAN and HSE06 on the channel in our DFT code, 2 runs (3 to 12 atoms): 8 to 30 s each on 16 vCPUs (AMD EPYC, Intel Xeon).", "melt, quench and vibrations of the glass with PET-MAD, 6 runs (116 atoms): 1,118 to 2,377 s each on 4 vCPUs (AMD EPYC, Intel Xeon).", "r²SCAN relaxation of the glass in our DFT code, 6 runs (116 atoms): 289 to 874 s each on 16 vCPUs (AMD EPYC, Intel Xeon).", "levels of the glass in our DFT code, once with HSE06 and twice with dielectric-dependent PBE0, 6 runs (116 atoms): 383 to 644 s each on 16 vCPUs (AMD EPYC, Intel Xeon).", "melt and quench of the film with PET-MAD, 16 runs (128 atoms): 2,256 to 2,701 s each on 4 vCPUs (AMD EPYC).", "relaxation of the sheet on the film with PET-MAD and D3, 16 runs (164 atoms): 298 to 764 s each on 4 vCPUs (AMD EPYC).", "r²SCAN+rVV10 relaxation of the stack in our DFT code, 16 runs (164 atoms): 52 to 127 s each on 16 vCPUs (AMD EPYC)."]}